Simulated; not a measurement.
{"material": "amorphous Ge₄₂Sb₂₄Se₂₃Te₁₁", "nominal_atomic_percent": {"Ge": 42.0, "Sb": 24.0, "Se": 23.0, "Te": 11.0}, "how_its_cells_were_made": "A learned potential (a NEP) cooled 6 melts of about 100 atoms (starting temperature 1200 K) at 0.7 K/ps, under 0.3 GPa, and another, PET-MAD, annealed them. VASP, in r²SCAN+rVV10 without spin, then relaxed each glass's atoms and volume at 0 K. The melts were cooled under a load, which was chosen to bring six trial glasses near their measured densities. So fast a quench leaves more disorder than a real glass has, and the composition may really crystallise or unmix.", "cell": "Number 4 of 6. One cell's values scatter about the glass's.", "atoms_in_the_cell": {"Ge": 42, "Sb": 24, "Se": 23, "Te": 11}, "structure": {"method": "A learned potential's quench, last relaxed in r²SCAN+rVV10 by our DFT code.", "cubic_cell_side_angstrom": 14.163, "positions_angstrom": {"Ge": [[11.26, 13.65, 11.58], [11.58, 0.83, 13.71], [1.45, 5.06, 1.65], [7.32, 9.61, 2.77], [5.18, 9.6, 13.9], [6.18, 2.44, 10.21], [7.34, 7.44, 1.49], [3.93, 12.73, 1.03], [1.7, 8.96, 6.03], [2.34, 1.75, 9.22], [9.71, 0.84, 10.19], [8.03, 1.92, 11.72], [9.88, 1.46, 3.38], [0.82, 12.8, 12.34], [5.38, 1.94, 0.49], [11.65, 5.44, 0.78], [6.63, 2.05, 3.96], [3.09, 2.24, 6.85], [7.82, 4.97, 1.75], [9.71, 1.82, 0.88], [9.61, 4.17, 0.26], [4.68, 13.45, 7.94], [6.09, 9.64, 4.92], [13.5, 3.89, 1.1], [11.94, 9.97, 6.03], [9.88, 11.94, 0.68], [13.46, 13.18, 10.48], [7.61, 1.01, 14.02], [1.4, 3.01, 5.2], [7.6, 12.72, 0.12], [13.58, 11.07, 9.02], [12.08, 13.07, 1.0], [6.54, 0.81, 8.41], [3.85, 2.77, 10.91], [6.01, 11.29, 1.39], [3.32, 2.47, 13.29], [13.93, 11.65, 0.1], [9.68, 10.39, 2.62], [0.24, 7.45, 4.29], [2.09, 5.41, 8.32], [7.05, 2.18, 6.46], [11.76, 8.24, 9.63]], "Sb": [[13.83, 1.49, 9.48], [4.5, 13.43, 12.63], [11.93, 2.05, 6.3], [0.68, 6.53, 11.97], [1.18, 1.56, 2.97], [8.28, 9.21, 7.49], [6.46, 4.9, 9.12], [12.12, 13.61, 3.6], [0.78, 13.11, 4.11], [12.77, 9.56, 12.89], [13.53, 2.52, 12.95], [11.74, 8.81, 1.89], [10.85, 6.15, 6.66], [8.57, 8.02, 11.64], [1.66, 11.36, 1.95], [0.54, 9.26, 10.7], [9.32, 4.29, 11.79], [7.22, 11.66, 6.25], [10.24, 11.82, 4.8], [1.41, 0.73, 13.97], [7.15, 12.43, 11.68], [11.02, 2.92, 8.97], [2.85, 11.33, 11.4], [12.07, 6.54, 12.56]], "Se": [[3.94, 0.22, 5.85], [2.85, 9.66, 13.43], [13.63, 0.3, 7.15], [9.88, 8.49, 5.51], [6.4, 7.75, 6.34], [5.6, 4.12, 1.52], [7.89, 0.02, 3.44], [4.37, 0.61, 2.27], [5.2, 11.18, 7.95], [9.15, 8.11, 14.15], [0.7, 11.15, 6.97], [7.16, 5.8, 11.93], [9.8, 6.71, 8.97], [5.25, 7.33, 0.38], [12.87, 2.49, 2.9], [13.69, 4.0, 6.38], [8.7, 3.64, 7.68], [8.57, 13.71, 8.51], [2.73, 4.78, 13.76], [2.68, 13.55, 9.24], [11.18, 6.51, 2.9], [0.16, 5.1, 9.91], [13.28, 9.69, 3.82]], "Te": [[2.61, 5.04, 4.03], [3.58, 10.07, 4.41], [8.65, 4.02, 4.05], [10.3, 11.22, 12.26], [1.09, 7.63, 1.65], [2.77, 8.05, 8.27], [10.93, 10.75, 8.77], [13.16, 7.46, 7.39], [3.82, 5.37, 10.45], [6.22, 9.71, 11.39], [5.06, 4.03, 6.66]]}}, "density": {"method": "The volume that VASP's r²SCAN+rVV10 gave after the learned potential's quench.", "known_error": "It was about 4% under the measured density in 32 chalcogenide glasses and films.", "g_per_cm3": 5.37}, "thermal_conductivity": {"method": "Calculated by the harmonic theory of Allen and Feldman, in r²SCAN+rVV10 without spin, by our plane-wave PAW DFT code. That relaxed the cell's atoms again at its volume, to 0.003 eV/Å, and found its force constants by perturbation theory, at 300 eV and Γ. They were interpolated to 4×4×4 wavevectors. The long-ranged forces of the Born charges are left out in this cell, where the filled and empty levels at that k-point, which may be a defect's, lie within 0.5 eV, and the levels there are smeared by 0.05 eV. A mode's diffusivity sums its couplings to the others by the heat flux, and we gave that sum's delta function a Gaussian's standard deviation of 0.39 meV, which is four spacings of the lower half of the modes. The modes have Bose–Einstein statistics, and the structure is frozen at every temperature. Anharmonicity, the long free paths of sound waves, any electrons' heat and a film's interfaces are left out.", "known_error": "It usually reads low, and it failed its check on changes. For about 35 chalcogenide glasses and films at room temperature, it gave a median of about 0.75 of the measured value, and 0.6 to 1.15 for eight in ten. Most bulk selenides read about 0.7, as did Ge₂Sb₂Te₅, the best-measured film, while one laboratory's films and two Te-rich glasses mostly read high. It followed the changes among bulk Ge–Ga–Se glasses, but among like tellurides it did worse than assuming none. Other temperatures are unchecked, and many such glasses soften or crystallise below 600 K.", "at_300_k_w_per_m_k": 0.182, "along_x_y_and_z_at_300_k_w_per_m_k": [0.203, 0.171, 0.172], "by_temperature_w_per_m_k": {"100 K": 0.164, "150 K": 0.174, "200 K": 0.179, "250 K": 0.181, "300 K": 0.182, "400 K": 0.183, "500 K": 0.184, "600 K": 0.184}}, "run_times": ["r²SCAN+rVV10 relaxation, perturbation theory and Allen–Feldman sums in our DFT code (100 atoms): 849 s on 16 vCPUs (AMD EPYC)."]}